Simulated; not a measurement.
{"property": "migration barrier of a dopant or an impurity", "host": "Cu2O", "host_structure": "cuprite", "guest": "K", "defect": "interstitial K", "charge": 1, "unpaired_electrons": 0, "choice_of_charge": "Only this charge was tried. It needn't be the stable one at a given Fermi level.", "definition": "The highest point of the lowest path that was found on which the guest can travel without end in at least one direction, counted from the defect's lowest form (a form is a relaxed local minimum), at a fixed charge and spin. As for diffusion in equilibrium, the path needn't pass through that form, though a guest that starts there has to get out of it first. The guest may take a host atom's site while that atom stays beside it (within 3.3 Å for the lowest form, unless the path has a lower one, and about 4.7 Å on the way, or 0.3 Å more in the larger cell). It leaves out the energy to form the defect, and any trapping at others.", "method": "Plane-wave PAW DFT in our DFT code, on the host's r²SCAN lattice, with the supercell fixed and all atoms free. Forms were relaxed from many starts and joined by climbing-image elastic bands, in r²SCAN at 420 eV, in 96 sites with one mean-value k-point. The search then went on from its low forms and hops in 192 sites with one mean-value k-point. In all it took 94 relaxations and 70 bands in r²SCAN. r²SCAN's barrier is from single points on the deciding structures, at 520 eV with 2×2×2 k-points. HSE06's adds to each of those the change from r²SCAN to HSE06 in the 96-site cell, where both relaxed the forms and the bands. HSE06 had no search of its own. The barrier has no spin polarisation. Single points at 420 eV, with the searches' k-points, then tested the lowest form and the highest saddle against r²SCAN's triplet and, if that lay under 2.5 eV above, against a start with opposite spins. Warnings about magnetism can come from those. A charged cell has a uniform background, and no correction, which would nearly cancel in a barrier. There is no zero-point, thermal, spin–orbit or added dispersion term.", "known_errors": "Against measured barriers of interstitials, r²SCAN missed 13 in covalent semiconductors, mostly silicon, by 0.11 eV on average (at worst 0.75 too low); 5 of H, Li and He in TiO₂, SnO₂ and In₂O₃ by 0.42 eV on average (at worst 1.15 too low); and 10 loosely measured ones, most in nitrides, by 0.43 eV on average (at worst 1.15 too low). HSE06 did about as well. None was of a halogen or in HfO₂, ZrO₂ or Al₂O₃, and a measured barrier can include trapping or be along a harder direction. The search can miss a lower form or path. A second one, with other random starts and twice the effort, moved 3 of 97 barriers by over 0.1 eV. VASP, on the same structures, came within 0.02 eV of 18 r²SCAN barriers of closed-shell defects in hosts with a gap, on average, and 0.11 at worst.", "migration_barrier_eV": {"r2SCAN": 0.28, "HSE06": 0.18}, "r2SCAN_barrier_is_for_travel": "in all three dimensions", "directions": {"about": "These are r²SCAN's as relaxed, and those by extent count from form A. Directions and planes are in the conventional cell, and stand for their equivalents, which together may span more dimensions than one path does. All but the lowest had a lighter search, and so are upper bounds.", "r2SCAN_barriers_by_extent_of_travel_eV": {"in all three dimensions": 0.28}}, "path": {"about": "Structures and energies here are r²SCAN's as relaxed, before the final single points, and energies count from form A. A letter stands for all of a form's copies by symmetry, and a hop may be taken either way. Up to five of the lowest forms are listed, with those on the path. Other atoms than those named may lie well off their sites.", "forms": {"A": {"r2SCAN_energy_eV": 0.0, "is": "K 0.9 Å from a site of Cu, with a displaced Cu atom 3.0 Å from it. Nearest to the guest are 3 O at 2.43 to 2.66 Å, 4 Cu at 2.89 to 3.02 Å and 1 O at 2.97 Å."}, "B": {"r2SCAN_energy_eV": 0.14, "is": "K between the sites. Nearest to the guest are 2 O at 2.47 Å, 4 Cu at 2.67 Å and 4 O at 2.72 Å."}, "C": {"r2SCAN_energy_eV": 0.29, "is": "K 0.9 Å from a site of Cu, with a displaced Cu atom 3.0 Å from it. Nearest to the guest are 3 O at 2.43 to 2.63 Å, 4 Cu at 2.88 to 2.96 Å and 2 O at 2.94 to 3.02 Å."}, "D": {"r2SCAN_energy_eV": 0.46, "is": "K between the sites, with a displaced Cu atom 3.0 Å from it. Nearest to the guest are 4 O at 2.50 to 2.62 Å, 1 Cu at 2.79 Å and 6 Cu at 2.99 to 3.03 Å."}}, "hops": [{"hop": 1, "between": ["B", "B"], "largest_moves": "K by 2.1 Å", "r2SCAN_energies_along_it_eV": [0.14, 0.2, 0.28, 0.24, 0.15, 0.13], "is_the_highest": true}], "a_sequence_of_hops_that_repeats": [1], "at_the_highest_saddle": "Nearest to the guest are 4 O at 2.48 Å, 2 Cu at 2.61 Å and 4 Cu at 2.90 Å.", "r2SCAN_top_of_the_lowest_path_found_that_passes_through_A_as_relaxed_eV": 0.33}, "r2SCAN_as_relaxed_by_sites_in_the_supercell_eV": {"96": 0.42, "192": 0.28, "96, for the larger cell's form and saddle": 0.44}, "structures": {"about": "The cells are the host's r²SCAN ones. The atoms are those within 4.5 Å of the guest, in Å from it, as r²SCAN relaxed them. The saddle needn't lie beside the lowest form.", "space_group": "Pn-3m (224)", "conventional_cell_ang": [[4.246, 0.0, 0.0], [0.0, 4.246, 0.0], [0.0, 0.0, 4.246]], "supercell_ang": [[8.491, 8.491, 8.491], [-8.491, 8.491, -8.491], [-8.491, 8.491, 8.491]], "lowest_form": ["K 0.00 0.00 0.00", "O 0.45 1.71 -1.67", "O -2.14 -0.89 0.96", "O 2.46 -0.68 0.73", "Cu 1.89 -2.17 -0.34", "Cu 1.86 0.39 2.19", "O 0.29 -2.66 -1.30", "Cu -2.95 0.31 -0.24", "Cu -1.06 -1.97 2.03", "O 0.29 1.35 2.71", "Cu 1.50 0.62 -2.68", "Cu 1.49 2.71 -0.57", "Cu -0.72 -1.80 -2.58", "Cu -0.72 2.62 1.84", "Cu 3.57 0.35 -0.31", "Cu -3.01 -2.11 -0.15", "Cu -3.01 0.21 2.18", "Cu -0.72 2.68 -2.63", "Cu -0.75 -3.82 -0.31", "Cu -0.75 0.35 3.87", "Cu -2.89 0.49 -2.70", "O 0.38 -2.79 2.83", "Cu -2.89 2.77 -0.45", "O -1.77 -0.67 -3.60", "O -1.76 3.65 0.72", "Cu 3.54 -1.73 1.78", "O 2.51 -0.70 -3.47", "O 2.50 3.52 0.74", "O -3.90 1.48 -1.43", "Cu 1.44 -3.86 1.76", "Cu 1.43 -1.72 3.90"], "highest_saddle": ["K 0.00 0.00 0.00", "O -2.23 1.07 -0.16", "O 2.23 1.07 0.17", "O -0.16 -1.07 -2.23", "O 0.16 -1.07 2.23", "Cu -1.84 0.00 -1.85", "Cu 1.84 0.00 1.85", "Cu 1.05 -2.29 -1.42", "Cu -1.05 -2.29 1.42", "Cu 1.42 2.30 -1.05", "Cu -1.42 2.30 1.05", "Cu 3.27 0.06 -0.95", "Cu -3.27 0.06 0.95", "Cu 0.95 -0.05 -3.28", "Cu -0.95 -0.05 3.28", "O 2.10 -2.97 -0.02", "O 0.02 2.98 -2.10", "O -2.10 -2.97 0.02", "O -0.02 2.98 2.10", "Cu 3.26 -2.05 1.11", "Cu -1.11 2.05 -3.25", "Cu -3.26 -2.05 -1.11", "Cu 1.11 2.05 3.25", "Cu -3.31 2.14 -1.17", "Cu 3.31 2.14 1.17", "Cu 1.17 -2.14 3.32", "Cu -1.17 -2.14 -3.31", "Cu 1.07 -4.11 1.02", "Cu -1.07 -4.11 -1.02", "Cu -1.02 4.11 -1.07", "Cu 1.02 4.11 1.07"]}, "warnings_in_any_run_including_those_set_aside": {"cutoff_below_recommended": "The cutoff of 420 eV is below the recommended 500 eV.", "neb_end_point": "The first end point is at least 0.129 eV higher than another geometry on the same side of the energy maximum, so the barrier from this end point is underestimated.", "barrier_in_doubt": "The path is highest at an end point, so it has no barrier, to the accuracy of force_tolerance.", "lost_moment": "An atom or the cell lost its initial magnetic moment.", "no_starting_moments": "The calculation may have missed a lower-energy magnetic state."}, "run_times": ["a first look at one charge, with several r²SCAN relaxations side by side, in our DFT code (97 atoms): 283 s on 16 vCPUs (AMD EPYC).", "a stretch of the search, which is many r²SCAN relaxations and elastic bands, in our DFT code, 5 runs (97 to 193 atoms): 3,874 to 7,157 s each on 16 vCPUs (AMD EPYC).", "r²SCAN single point, in our DFT code, 2 runs (97 atoms): 35 s each on 16 vCPUs (AMD EPYC).", "r²SCAN single point, at the higher cutoff and on the finer mesh, in our DFT code, 7 runs (193 atoms): 290 to 397 s each on 16 vCPUs (AMD EPYC).", "relaxations in r²SCAN and then in HSE06, in our DFT code, 2 runs (97 atoms): 133 to 165 s each on 16 vCPUs (AMD EPYC).", "elastic bands in r²SCAN and then in HSE06, with their ends' relaxations, in our DFT code, 5 runs (97 atoms): 798 to 1,262 s each on 16 vCPUs (AMD EPYC).", "HSE06 single point, in our DFT code (97 atoms): 147 s on 16 vCPUs (AMD EPYC).", "r²SCAN single points that test a closed shell against spin-polarised states, in our DFT code (193 atoms): 881 s on 16 vCPUs (AMD EPYC).", "r²SCAN and HSE06 single points that test a closed shell against spin-polarised states, in our DFT code, 2 runs (97 atoms): 749 to 1,344 s each on 16 vCPUs (AMD EPYC, Intel Xeon)."]}